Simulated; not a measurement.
{"formula": "Li2CeMnCl8", "space_group": "P2/m", "property": "electric field gradients and quadrupole couplings", "method": {"name": "r²SCAN+U+rVV10 (U = 1.7 eV on Mn)", "program": "dft", "known_error": "In our tests on 74 crystals, none a known magnet or with a U, 83 quadrupole couplings lay typically 10% from the measured ones, but small ones can be far off, and in four salts with nearly degenerate d orbitals Fe's Mössbauer splittings were mostly 1.6 to 3 times too large."}, "notes": ["The gradients are for atoms at rest. Vzz is the tensor's principal value of largest size. A coupling is the size of eQVzz/h, for the isotope's tabulated quadrupole moment Q (Stone, IAEA, INDC(NDS)-0833, 2021). A site's number counts its element's sites in the structure's order.", "Spin–orbit coupling is left out, which can move the gradients at and beside Ce. In our tests it moved some heavy elements' by next to nothing, and Bi's in Bi₂Se₃ by over half.", "The gradients are those of the magnetic state, whose order, uneven filling of the orbitals or slight distortion can give a site a gradient or an asymmetry that the structure's symmetry forbids. Where it makes a site's atoms differ, the largest is given. An NQR line leaves out the hyperfine field of that order, which would split it.", "The remaining notes are on the crystal's structure and ground state.", "In our tests on five chlorides and bromides, the gap in r²SCAN with a U was up to 1.5 eV too narrow.", "r²SCAN+U+rVV10 can choose the wrong magnetic order, or give one to a crystal that really has none."], "caution": "The crystal's structure or ground state is in some doubt; see the notes after the results.", "structure": {"cell": {"a": 6.404, "b": 7.679, "c": 6.127, "beta": 108.66}, "sites": [["Li", "2i", 0, 0.2837, 0], ["Ce", "1d", 0.5, 0, 0], ["Mn", "1e", 0.5, 0.5, 0], ["Cl", "2m", 0.232, 0, 0.2392], ["Cl", "2n", 0.2531, 0.5, 0.2267], ["Cl", "4o", 0.2557, 0.2545, 0.7502]], "relaxed_in": "r²SCAN+U+rVV10 (U = 1.7 eV on Mn)", "starting_structure": "a calculated one from the Alexandria database"}, "values": {"sites": {"Li": {"Vzz_1e21_V_per_m2": 0.055, "asymmetry": 0.48, "isotope": "7Li", "quadrupole_coupling_size_MHz": 0.053, "highest_NQR_line_MHz": 0.028}, "Ce": {"Vzz_1e21_V_per_m2": null}, "Mn": {"Vzz_1e21_V_per_m2": -6.15, "asymmetry": 0.2, "isotope": "55Mn", "quadrupole_coupling_size_MHz": 49.1, "highest_NQR_line_MHz": 14.6}, "Cl1": {"Vzz_1e21_V_per_m2": 2.75, "asymmetry": 0.48, "Vzz_axis": "towards a neighbouring Ce", "isotope": "35Cl", "quadrupole_coupling_size_MHz": 5.43, "highest_NQR_line_MHz": 2.82}, "Cl2": {"Vzz_1e21_V_per_m2": 6.2, "asymmetry": 0.25, "Vzz_axis": "towards a neighbouring Mn", "isotope": "35Cl", "quadrupole_coupling_size_MHz": 12.2, "highest_NQR_line_MHz": 6.18}, "Cl3": {"Vzz_1e21_V_per_m2": -3.73, "asymmetry": 0.38, "Vzz_axis": "towards a neighbouring Li", "isotope": "35Cl", "quadrupole_coupling_size_MHz": 7.37, "highest_NQR_line_MHz": 3.77}}}, "ground_state": {"method": "r²SCAN+U+rVV10", "program": "dft", "energy_above_hull_meV_per_atom": 42, "magnetic_order": "ferromagnetic", "kind_of_order_is_decided_in_this_method": false}, "notes_on_the_results": {"notes": ["In 10²¹ V/m², Vzz comes out as +7.66 (asymmetry 0.59) at Ce. That isn't given as a value, since the f shell may be partly filled, and this calculation can't be relied on for which of its orbitals are filled.", "By Löwdin's projections, Cl1's p orbital along the axis of Vzz holds 1.73 electrons, and the two across it 1.84 each on average; Cl2's p orbital along the axis of Vzz holds 1.83 electrons, and the two across it 1.93 each on average; Cl3's p orbital along the axis of Vzz holds 1.86 electrons, and the two across it 1.79 each on average. These counts move charge from anions to cations, so they compare only between sites with like neighbours, and to about 0.03 electron. In our tests an imbalance of under 0.2 electron followed the gradient poorly.", "The remaining notes are on the crystal's structure and ground state.", "The magnetic order is undecided, since the lowest states are too close to rank with confidence.", "The electrons with a U may settle in several states, and this is the lowest that a search found in this cell."]}, "run_times": {"this_property": ["r²SCAN+U+rVV10 single point with electric field gradients (12 atoms, 144 k-points, spin-polarised): 30 s on 16 vCPUs (Intel Xeon).", "r²SCAN+U+rVV10 single point (12 atoms, 144 k-points, spin-polarised): 42 s on 16 vCPUs (Intel Xeon).", "Together these used 19 vCPU-minutes."]}}